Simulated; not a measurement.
{"material": "amorphous SiO₂/largely crystalline HfO₂ with an oxide layer of 75% P and 25% La", "family": "dipole layers between amorphous silica and largely crystalline hafnia", "design": {"dopant": "La", "codopant": "P", "share": 75}, "added_cations_1e14_per_cm2": {"La": 1.81, "P": 5.44}, "method": "Learned potentials made this structure. NEP89 quenched the two films, and PET-MAD relaxed them, and then, with every mass set to 25 u, melted the middle of the stack at 5000 K, held it at 3200 K for 4.5 ps, cooled it to 1400 K in 9 ps and then to 100 K, and relaxed it. r²SCAN at 500 eV (PAW, Γ point, dipole correction) then relaxed it for up to 12 steps, towards 0.12 eV/Å. Atoms tagged 0 stayed where the potentials put them, and those tagged 2 moved as one body. The undoped stacks' and crystalline oxides' values were calculated beforehand in the DFT code, with the same PAW files. A threshold shift is the vacuum step of a blank, which is the same stack with a layer of HfO₂, less this stack's. In trials with P alone, no chain of bonds joined the silica to the hafnia in 3 of 16 cells. The shift of such a cell is that of two separate faces with the oxide between them, and not of a bonded gate stack.", "check_against_measurements": "This method missed its check: for six elements, differences between mean shifts were 0.32 V off, where 0.25 was allowed and predicting no change gives 0.44. That supports a large change's direction, and not its size. The other quantities are unchecked. No measured shift was compared for P.", "limits": "There is no silicon channel, gate metal or fixed charge, and the layer was put at the interface by hand. The potentials have no explicit long-range electrostatics. PET-MAD's energies favour large dipoles more than r²SCAN's do, so it probably exaggerates differences between layers. The slab's free faces can set its gap. The melt's height is fixed by an assumed volume for each oxide, which the added thickness mostly repeats.", "note": "This is one small glass. Its step scatters from glass to glass by 0.6 to 1.2 V, depending on the layer, so only the mean of many is a prediction. A state's shares are as the DFT code divides it among the atoms, and another division would give other shares.", "zero_of_the_shifts": "The blank only adds HfO₂ to HfO₂, which should shift nothing, yet its vacuum step lies 0.26 ± 0.05 V from that of the stack with no layer, for an unknown cause. So the zero of these shifts is unsure by about that much, and those from the blank were mostly more negative than the measured ones.", "threshold_shift_of_all_cells_V": {"mean": -0.51, "standard_error": 0.103, "cells": 127, "mean_from_the_stack_with_no_layer": -0.246}, "r2SCAN": {"vacuum_step_hafnia_less_silica_eV": -0.842, "slab_gap_eV": 3.785, "highest_filled_state_shares": {"O": 0.95, "Si": 0.0, "Hf": 0.05, "La": 0.0, "P": 0.0}, "lowest_empty_state_shares": {"O": 0.46, "Si": 0.0, "Hf": 0.54, "La": 0.0, "P": 0.0}, "threshold_shift_V": -0.328, "largest_force_left_eV_per_angstrom": 0.116, "dopants": {"La": {"effective_coordination_number": 4.68, "oxygen_bond_angstrom": 2.369, "share_of_its_oxygens_on_Si": 0.2, "share_of_its_oxygens_on_Hf": 0.2}, "P": {"effective_coordination_number": 3.87, "oxygen_bond_angstrom": 1.536, "share_of_its_oxygens_on_Si": 0.14, "share_of_its_oxygens_on_Hf": 0.45}}, "Si_O_Si_bridges": 46, "oxygens_on_one_Si": 4, "O_O_bonds": 0}, "structure_from_the_learned_potentials": {"cell_angstrom": [10.5, 10.5, 30.0], "elements": "O O O O O Si Si O O O O O O O Si O O Si O O O Si Si Si Si O O Si O O O Si O Si O O O O O O O Si O O O Si O Si O O Si Si O O Si O Si O O Si Si O O O Si O Si O O Si O Si Hf Hf Hf Hf Hf O O O O Hf O O Hf O Hf Hf Hf O O O O Hf O Hf O O O O O O O O O O O O O O O Hf Hf O Hf O Hf O O O Hf O Hf O O O O Hf O Hf O Hf Hf Hf O O O O O O O O O Hf O O La O P O O P O P La P O P O O O O O O O O O O O P", "tags": "11101111001111100001111010001011000001101101100001000001001011000110000121212121212221212211122211122221221121121221221211112211111121221221221111111111111111111111111111", "positions_angstrom": [[2.729, 8.716, 12.711], [2.291, 7.761, 10.326], [2.212, 4.633, 9.96], [6.349, 4.383, 5.673], [7.006, 8.968, 9.21], [3.008, 7.427, 11.729], [1.966, 4.589, 11.588], [4.612, 7.241, 11.448], [3.03, 7.819, 6.026], [0.044, 4.913, 8.404], [10.364, 0.302, 9.852], [8.211, 3.838, 11.85], [8.348, 10.037, 11.374], [5.995, 5.077, 11.506], [1.806, 10.05, 12.861], [4.617, 9.996, 6.194], [5.6, 1.878, 5.68], [1.66, 4.864, 8.46], [2.139, 3.711, 7.428], [2.252, 6.091, 12.217], [7.282, 7.556, 11.391], [6.688, 3.606, 11.39], [2.474, 8.951, 9.282], [7.954, 4.515, 5.938], [6.016, 6.606, 10.903], [3.749, 8.804, 8.374], [10.024, 2.492, 7.359], [2.183, 3.877, 5.807], [6.406, 2.917, 9.951], [4.959, 3.397, 7.753], [0.334, 9.824, 12.239], [9.628, 3.24, 11.349], [3.728, 3.622, 5.377], [8.817, 10.15, 6.074], [9.662, 0.844, 5.342], [1.021, 2.878, 5.212], [1.15, 9.013, 8.372], [6.041, 2.607, 12.552], [6.231, 6.53, 9.277], [2.187, 6.271, 7.865], [0.374, 4.178, 11.742], [3.507, 0.912, 10.948], [5.723, 0.973, 8.152], [9.444, 8.381, 9.764], [2.778, 10.314, 10.053], [6.803, 7.678, 8.224], [1.872, 5.429, 5.398], [10.202, 9.527, 8.856], [5.679, 7.827, 7.055], [2.474, 0.895, 12.222], [5.149, 3.364, 6.125], [10.038, 2.383, 5.731], [9.385, 9.998, 7.575], [8.171, 4.303, 7.553], [5.798, 0.552, 6.57], [3.93, 2.089, 9.903], [9.48, 3.697, 8.301], [8.848, 3.365, 5.191], [9.79, 1.748, 11.97], [4.233, 8.568, 6.86], [8.004, 8.723, 10.49], [9.35, 3.08, 9.763], [7.244, 10.468, 6.19], [8.555, 5.945, 5.421], [9.135, 7.288, 6.14], [2.939, 3.633, 12.402], [5.248, 2.332, 8.946], [8.223, 7.359, 7.499], [0.26, 7.228, 6.318], [1.817, 6.752, 6.353], [8.934, 8.699, 5.339], [9.817, 0.251, 11.381], [0.964, 1.365, 24.373], [6.16, 3.846, 21.295], [3.558, 3.115, 23.288], [2.622, 8.489, 20.497], [8.807, 6.615, 23.264], [8.17, 3.074, 21.19], [2.442, 4.864, 22.992], [8.826, 10.167, 21.072], [7.687, 4.866, 22.98], [2.6, 1.795, 17.501], [4.929, 3.119, 24.761], [7.371, 10.109, 24.798], [6.223, 1.363, 24.384], [0.994, 9.758, 20.71], [3.559, 6.617, 23.285], [1.149, 5.045, 20.205], [8.805, 10.115, 23.264], [2.116, 3.113, 24.809], [2.395, 1.379, 19.566], [6.478, 9.116, 17.696], [2.931, 10.207, 17.15], [6.224, 4.865, 24.381], [10.173, 3.115, 24.74], [0.968, 4.862, 24.374], [1.04, 7.052, 20.704], [9.842, 4.856, 19.138], [6.128, 5.116, 19.857], [4.968, 1.371, 22.802], [4.969, 8.365, 22.801], [7.372, 6.615, 24.795], [2.114, 6.615, 24.801], [7.796, 2.191, 18.218], [7.688, 8.364, 22.977], [10.216, 1.368, 22.783], [4.128, 3.144, 21.21], [3.691, 6.845, 21.089], [10.216, 8.369, 22.785], [3.901, 2.752, 16.325], [6.5, 7.594, 19.665], [6.225, 8.362, 24.379], [9.753, 3.198, 17.978], [7.372, 3.116, 24.797], [0.968, 8.366, 24.372], [1.192, 3.196, 17.846], [3.557, 10.118, 23.284], [4.928, 10.118, 24.756], [9.541, 10.175, 15.156], [2.113, 10.116, 24.805], [5.972, 2.228, 17.126], [8.804, 6.696, 21.152], [0.828, 1.382, 20.838], [3.588, 10.107, 21.213], [10.174, 6.616, 24.739], [4.928, 6.617, 24.761], [9.213, 7.893, 18.868], [9.926, 8.412, 20.655], [4.544, 1.524, 18.383], [8.158, 6.333, 19.276], [6.148, 2.167, 20.255], [4.513, 6.253, 19.332], [8.805, 3.116, 23.265], [4.332, 1.292, 20.375], [2.44, 1.367, 22.99], [10.216, 4.863, 22.787], [8.981, 3.986, 16.278], [2.443, 8.369, 22.991], [4.966, 4.87, 22.802], [6.176, 10.205, 19.934], [10.172, 10.121, 24.738], [7.687, 1.364, 22.986], [0.8, 9.08, 16.489], [7.949, 1.312, 20.128], [2.832, 5.213, 19.21], [7.576, 5.558, 17.514], [4.296, 3.767, 14.238], [4.519, 1.372, 13.965], [5.94, 8.937, 19.082], [2.874, 7.841, 16.21], [3.877, 5.938, 15.009], [0.45, 10.373, 15.585], [0.759, 1.106, 16.421], [5.583, 1.079, 12.955], [7.168, 9.372, 15.382], [2.223, 8.885, 17.158], [6.475, 3.9, 15.982], [7.704, 4.898, 16.103], [1.968, 8.27, 18.51], [6.704, 0.193, 13.368], [4.408, 8.526, 19.152], [4.679, 6.494, 17.319], [1.157, 3.301, 21.072], [5.221, 8.044, 15.354], [7.718, 5.894, 15.013], [1.534, 10.32, 14.457], [4.969, 0.507, 11.613], [9.914, 1.678, 19.487], [6.454, 0.828, 16.037], [4.277, 7.043, 15.941]]}, "structure_after_r2SCAN": {"cell_angstrom": [10.5, 10.5, 30.0], "elements": "O O O O O Si Si O O O O O O O Si O O Si O O O Si Si Si Si O O Si O O O Si O Si O O O O O O O Si O O O Si O Si O O Si Si O O Si O Si O O Si Si O O O Si O Si O O Si O Si Hf Hf Hf Hf Hf O O O O Hf O O Hf O Hf Hf Hf O O O O Hf O Hf O O O O O O O O O O O O O O O Hf Hf O Hf O Hf O O O Hf O Hf O O O O Hf O Hf O Hf Hf Hf O O O O O O O O O Hf O O La O P O O P O P La P O P O O O O O O O O O O O P", "tags": "11101111001111100001111010001011000001101101100001000001001011000110000121212121212221212211122211122221221121121221221211112211111121221221221111111111111111111111111111", "positions_angstrom": [[2.716, 8.8, 12.72], [2.284, 7.823, 10.344], [2.209, 4.67, 9.962], [6.349, 4.383, 5.673], [7.006, 8.982, 9.192], [2.985, 7.495, 11.753], [1.958, 4.651, 11.591], [4.592, 7.287, 11.467], [3.03, 7.819, 6.026], [0.044, 4.913, 8.404], [10.364, 0.3, 9.856], [8.206, 3.906, 11.817], [8.337, 10.061, 11.357], [5.98, 5.125, 11.49], [1.794, 10.142, 12.862], [4.617, 9.996, 6.194], [5.6, 1.878, 5.68], [1.66, 4.864, 8.46], [2.139, 3.711, 7.428], [2.214, 6.16, 12.222], [7.266, 7.585, 11.375], [6.683, 3.662, 11.364], [2.476, 8.987, 9.28], [7.954, 4.515, 5.938], [5.986, 6.654, 10.904], [3.749, 8.804, 8.374], [10.024, 2.492, 7.359], [2.183, 3.877, 5.807], [6.41, 2.938, 9.939], [4.959, 3.397, 7.753], [0.31, 9.876, 12.279], [9.621, 3.276, 11.346], [3.728, 3.622, 5.377], [8.817, 10.15, 6.074], [9.662, 0.844, 5.342], [1.021, 2.878, 5.212], [1.15, 9.013, 8.372], [6.016, 2.708, 12.53], [6.205, 6.553, 9.278], [2.187, 6.271, 7.865], [0.374, 4.203, 11.737], [3.484, 0.972, 10.92], [5.723, 0.973, 8.152], [9.436, 8.387, 9.765], [2.795, 10.367, 10.006], [6.803, 7.678, 8.224], [1.872, 5.429, 5.398], [10.202, 9.527, 8.856], [5.679, 7.827, 7.055], [2.417, 0.973, 12.151], [5.149, 3.364, 6.125], [10.038, 2.383, 5.731], [9.385, 9.998, 7.575], [8.171, 4.303, 7.553], [5.798, 0.552, 6.57], [3.919, 2.135, 9.869], [9.48, 3.697, 8.301], [8.848, 3.365, 5.191], [9.758, 1.781, 11.962], [4.233, 8.568, 6.86], [7.997, 8.744, 10.48], [9.354, 3.083, 9.76], [7.244, 10.468, 6.19], [8.555, 5.945, 5.421], [9.135, 7.288, 6.14], [2.975, 3.726, 12.384], [5.253, 2.34, 8.943], [8.223, 7.359, 7.499], [0.26, 7.228, 6.318], [1.817, 6.752, 6.353], [8.934, 8.699, 5.339], [9.805, 0.28, 11.383], [1.158, 1.699, 24.348], [6.351, 4.182, 21.266], [3.752, 3.449, 23.263], [2.82, 8.82, 20.487], [9.001, 6.949, 23.239], [8.362, 3.41, 21.169], [2.636, 5.198, 22.967], [9.028, 10.501, 21.051], [7.881, 5.2, 22.955], [2.789, 2.108, 17.501], [5.123, 3.453, 24.736], [7.565, 10.444, 24.773], [6.417, 1.698, 24.359], [1.189, 10.083, 20.686], [3.753, 6.951, 23.26], [1.339, 5.365, 20.124], [8.999, 10.449, 23.238], [2.31, 3.447, 24.784], [2.585, 1.698, 19.554], [6.626, 9.47, 17.668], [3.114, 10.518, 17.114], [6.418, 5.199, 24.356], [10.367, 3.449, 24.714], [1.162, 5.197, 24.35], [1.233, 7.361, 20.662], [10.01, 5.183, 19.094], [6.314, 5.439, 19.821], [5.162, 1.705, 22.777], [5.163, 8.699, 22.776], [7.566, 6.949, 24.77], [2.308, 6.95, 24.776], [7.984, 2.51, 18.196], [7.882, 8.698, 22.952], [10.41, 1.702, 22.758], [4.327, 3.472, 21.189], [3.896, 7.174, 21.058], [10.41, 8.703, 22.76], [4.07, 3.085, 16.317], [6.683, 7.918, 19.608], [6.419, 8.697, 24.354], [9.937, 3.52, 17.941], [7.566, 3.45, 24.772], [1.162, 8.7, 24.347], [1.381, 3.524, 17.856], [3.751, 10.452, 23.259], [5.122, 10.452, 24.731], [9.649, 10.514, 15.228], [2.307, 10.45, 24.78], [6.173, 2.585, 17.11], [8.982, 7.031, 21.127], [1.014, 1.716, 20.816], [3.782, 10.444, 21.191], [10.368, 6.95, 24.714], [5.122, 6.951, 24.736], [9.4, 8.226, 18.848], [10.123, 8.738, 20.631], [4.73, 1.872, 18.363], [8.36, 6.662, 19.24], [6.348, 2.506, 20.224], [4.707, 6.589, 19.295], [8.999, 3.45, 23.24], [4.533, 1.625, 20.352], [2.634, 1.702, 22.964], [10.41, 5.198, 22.762], [9.143, 4.305, 16.253], [2.637, 8.703, 22.966], [5.16, 5.204, 22.777], [6.373, 10.522, 19.919], [10.366, 10.455, 24.713], [7.881, 1.699, 22.961], [0.936, 9.419, 16.541], [8.145, 1.647, 20.11], [3.044, 5.53, 19.174], [7.755, 5.917, 17.472], [4.329, 3.99, 14.22], [4.472, 1.525, 13.956], [6.115, 9.268, 19.062], [2.994, 8.164, 16.141], [3.993, 6.217, 14.968], [0.573, 10.682, 15.61], [0.945, 1.44, 16.382], [5.53, 1.208, 12.955], [7.267, 9.691, 15.395], [2.393, 9.199, 17.135], [6.634, 4.262, 15.966], [7.883, 5.237, 16.069], [2.179, 8.573, 18.488], [6.671, 0.343, 13.348], [4.588, 8.872, 19.134], [4.803, 6.829, 17.273], [1.343, 3.641, 21.033], [5.346, 8.326, 15.286], [7.938, 6.22, 14.97], [1.599, 10.529, 14.439], [4.931, 0.593, 11.624], [10.102, 2.008, 19.468], [6.595, 1.222, 15.958], [4.391, 7.342, 15.886]]}, "run_times": ["melt and quench of 2 cells with the learned potential PET-MAD, 64 runs (170 atoms): 2,454 to 5,757 s each on 4 vCPUs (AMD EPYC, Intel Xeon).", "r²SCAN relaxation, 128 runs (170 atoms): 108 to 1,222 s each on 16 vCPUs (AMD EPYC, Intel Xeon).", "HSE06 single point, 4 runs (170 atoms): 408 to 921 s each on 16 vCPUs (AMD EPYC, Intel Xeon)."]}